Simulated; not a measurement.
{"material": "PtTeS on phosphorene", "family": "stacked monolayers of unlike semiconductors", "design": {"first": "phosphorene", "second": "PtTeS"}, "what": "The band offsets of one monolayer on another. The barrier for an electron is the second sheet's conduction edge less the first's, and for a hole the first's valence edge less the second's. Where a sheet's two faces are of different elements, the one named last faces the other sheet. A polar sheet's free structure may be given either way up. No sheet's stability was tested. Structures are Cartesian, in Å.", "method": "The programs are VASP 6.6.1 (our patched build r9) and our DFT code, both without spin polarisation. Each free sheet is relaxed in r²SCAN+rVV10 in VASP, within its structure type, after a rough relaxation in PBEsol. Its band edges against the vacuum are from HSE06 in VASP, plus a shift by spin–orbit coupling. Its r²SCAN edges, which are given for comparison, are also VASP's, without the coupling. For phosphorene, the spin–orbit shift is from r²SCAN in VASP. For PtTeS, the spin–orbit shift is from r²SCAN in VASP. The rise in the vacuum level across PtTeS is from HSE06 in VASP, without the coupling. A slightly strained common cell gives the spacing, the binding and the dipole that joining makes, which is added to the offsets. The stack is relaxed in r²SCAN+rVV10 in VASP, with no dipole correction, and then in our DFT code, with a dipole correction, to forces of 0.03 eV/Å. Its binding and dipole are from single points in r²SCAN+rVV10 in our DFT code, with a dipole correction and without spin–orbit coupling. The common cell stands for a twisted or incommensurate stack, on which the spacing and binding depend. The sheets' mixing of states and screening of each other are left out, as are excitons, and an alloy is one ordered cell. The check against measurements used only VASP, with spin–orbit shifts from r²SCAN, so the steps in our DFT code are untested against measurement.", "check_against_measurements": {"summary": "No barrier for electrons was scored against a measurement in this family. Five between dichalcogenides of Mo, W or Pt were missed by 0.07 eV on average (Baranowski 2017, Li 2021, Catanzaro 2023, Zhao 2024, Zhang 2025). The one that was found for another sheet, from MoS₂ into BN, is converted from two measurements for holes that disagree (Xing 2020, Huberich 2026), and the calculation is 1.3 eV under their mean. The barrier for holes failed its check, mostly through doubtful measurements that it missed by up to 2.8 eV, as from WSe₂ into SnS₂ (Zribi 2019). It was 0.4 to 0.5 eV too small into BN from three dichalcogenides (Ulstrup 2019, Sushko 2020, Magorrian 2022), and 0.4 too large from MoSe₂ into PbI₂ (Xiao 2020). From WS₂ into GaS it is 0.97 eV, against 0.58 for stoichiometric GaS and 0.92 for a sulphur-poor film (Lu 2021). The least change below is a guess from those misses. No binding energy was checked.", "properties": {"barrier for electrons": {"bar": "unchecked", "least_change_taken_as_resolved": "0.6 eV"}}, "failed": {"barrier for holes": "an error in a change of 1.12 eV, against a bar of 0.35 and 1.07 for predicting no change, mostly through three doubtful measurements among nine"}}, "caution": "Some of these results are doubtful; see the notes after them.", "first": {"name": "phosphorene", "formula": "P", "structure_type": "puckered, like black phosphorus", "edges_against_the_facing_vacuum_eV": {"r2SCAN": {"valence": -5.189, "conduction": -4.121}, "HSE06": {"valence": -5.442, "conduction": -3.887}, "HSE06_with_spin_orbit_shift": {"valence": -5.441, "conduction": -3.887}}, "edges_in_this_cell's_zone": ["0.09 Å⁻¹ from Γ", "Γ"], "gap_eV": 1.554, "least_direct_gap_eV": 1.555, "vacuum_rise_from_far_to_facing_side_eV": 0.0, "before_relaxing": {"symbols": ["P", "P", "P", "P"], "cell": [[3.2956, 0.0, 0.0], [0.0, 4.5368, 0.0], [0.0, 0.0, 16.0972]], "positions": [[0.0, 0.362944, 9.0972], [1.6478, 1.905456, 9.0972], [1.6478, 2.631344, 7.0], [0.0, -0.362944, 7.0]]}, "relaxed": {"symbols": ["P", "P", "P", "P"], "cell": [[3.280529, 0.0, 0.0], [0.0, 4.582374, 0.0], [0.0, 0.0, 16.082284]], "positions": [[0.0, 0.414175, 9.082284], [1.640265, 1.877012, 9.082284], [1.640265, 2.705361, 7.0], [0.0, 4.168199, 7.0]]}}, "second": {"name": "PtTeS", "formula": "PtTeS", "structure_type": "octahedra, like CdI₂", "edges_against_the_facing_vacuum_eV": {"r2SCAN": {"valence": -6.576, "conduction": -5.498}, "HSE06": {"valence": -6.78, "conduction": -5.339}, "HSE06_with_spin_orbit_shift": {"valence": -6.597, "conduction": -5.367}}, "edges_in_this_cell's_zone": ["Γ", "K"], "gap_eV": 1.23, "least_direct_gap_eV": 1.786, "vacuum_rise_from_far_to_facing_side_eV": 1.621, "before_relaxing": {"symbols": ["S", "Pt", "Te"], "cell": [[3.4463, 0.0, 0.0], [-1.72315, 2.984583, 0.0], [0.0, 0.0, 17.243592]], "positions": [[-0.0, 1.989722, 7.0], [0.0, 0.0, 8.359818], [1.72315, 0.994861, 10.243592]]}, "relaxed": {"symbols": ["S", "Pt", "Te"], "cell": [[3.755893, 0.0, 0.0], [-1.877947, 3.252699, 0.0], [0.0, 0.0, 16.6527]], "positions": [[-0.0, 2.168466, 7.0], [-0.0, 0.0, 8.208981], [1.877947, 1.084233, 9.6527]]}}, "alignment": "type II, with electrons in PtTeS and holes in phosphorene, 0.41 eV apart", "barriers_from_first_into_second_eV": {"electron": -1.143, "hole": 0.819}, "stack": {"principal_strains": [[0.0005, -0.0128], [0.0133, -0.0005]], "spacing_A": 3.155, "rigid_binding_meV_per_A2": 19.55, "rise_of_second_sheet_by_the_dipole_eV": 0.337, "before_relaxing": {"symbols": ["P", "P", "P", "P", "P", "P", "P", "P", "P", "P", "P", "P", "P", "P", "P", "P", "P", "P", "P", "P", "P", "P", "P", "P", "P", "P", "P", "P", "P", "P", "P", "P", "P", "P", "P", "P", "P", "P", "P", "P", "S", "Pt", "Te", "S", "Pt", "Te", "S", "Pt", "Te", "S", "Pt", "Te", "S", "Pt", "Te", "S", "Pt", "Te", "S", "Pt", "Te", "S", "Pt", "Te", "S", "Pt", "Te", "S", "Pt", "Te", "S", "Pt", "Te", "S", "Pt", "Te"], "cell": [[11.269443, 0.0, 0.0], [3.834212, 13.175227, 0.0], [0.0, 0.0, 22.145984]], "positions": [[13.547991, 10.302015, 9.082284], [2.525877, 8.143303, 9.082284], [3.20212, 7.66697, 7.0], [5.343238, 8.143303, 7.0], [7.913269, 10.302015, 9.082284], [8.160599, 8.143303, 9.082284], [8.836842, 7.66697, 7.0], [10.97796, 8.143303, 7.0], [11.654204, 7.666969, 9.082284], [11.901534, 5.508257, 9.082284], [12.577777, 5.031924, 7.0], [3.449451, 5.508258, 7.0], [6.019482, 7.666969, 9.082284], [6.266812, 5.508257, 9.082284], [6.943055, 5.031924, 7.0], [9.084173, 5.508258, 7.0], [9.760417, 5.031924, 9.082284], [10.007747, 2.873212, 9.082284], [10.68399, 2.396879, 7.0], [1.555665, 2.873212, 7.0], [4.125696, 5.031924, 9.082284], [4.373025, 2.873212, 9.082284], [5.049269, 2.396879, 7.0], [7.190386, 2.873212, 7.0], [7.866631, 2.396879, 9.082284], [8.11396, 0.238167, 9.082284], [12.624415, 12.93706, 7.0], [10.931321, 0.238167, 7.0], [2.231909, 2.396879, 9.082284], [2.479239, 0.238167, 9.082284], [6.989694, 12.93706, 7.0], [5.2966, 0.238167, 7.0], [9.807056, 12.93706, 9.082284], [10.054385, 10.778348, 9.082284], [10.730629, 10.302015, 7.0], [12.871747, 10.778349, 7.0], [4.172334, 12.93706, 9.082284], [4.419664, 10.778348, 9.082284], [5.095907, 10.302015, 7.0], [7.237025, 10.778349, 7.0], [7.874783, 8.953485, 12.493284], [6.00302, 10.05142, 13.702265], [5.990064, 7.855549, 15.145984], [11.631264, 8.953485, 12.493284], [9.759501, 10.05142, 13.702265], [9.746545, 7.855549, 15.145984], [4.118302, 8.953485, 12.493284], [13.515982, 10.05142, 13.702265], [13.503027, 7.855549, 15.145984], [5.977109, 5.659678, 12.493284], [4.105347, 6.757614, 13.702265], [4.092391, 4.561742, 15.145984], [9.733591, 5.659678, 12.493284], [7.861828, 6.757614, 13.702265], [7.848872, 4.561742, 15.145984], [2.220628, 5.659678, 12.493284], [11.618309, 6.757614, 13.702265], [11.605353, 4.561742, 15.145984], [4.079436, 2.365871, 12.493284], [2.207673, 3.463807, 13.702265], [2.194718, 1.267935, 15.145984], [7.835917, 2.365871, 12.493284], [5.964154, 3.463807, 13.702265], [5.951199, 1.267935, 15.145984], [11.592398, 2.365871, 12.493284], [9.720636, 3.463807, 13.702265], [9.70768, 1.267935, 15.145984], [6.015975, 12.247291, 12.493284], [0.31, 0.17, 13.702265], [4.131257, 11.149355, 15.145984], [9.772456, 12.247291, 12.493284], [4.066481, 0.17, 13.702265], [7.887738, 11.149355, 15.145984], [13.528937, 12.247291, 12.493284], [7.822962, 0.17, 13.702265], [11.644219, 11.149355, 15.145984]]}, "relaxed": {"symbols": ["P", "P", "P", "P", "P", "P", "P", "P", "P", "P", "P", "P", "P", "P", "P", "P", "P", "P", "P", "P", "P", "P", "P", "P", "P", "P", "P", "P", "P", "P", "P", "P", "P", "P", "P", "P", "P", "P", "P", "P", "S", "Pt", "Te", "S", "Pt", "Te", "S", "Pt", "Te", "S", "Pt", "Te", "S", "Pt", "Te", "S", "Pt", "Te", "S", "Pt", "Te", "S", "Pt", "Te", "S", "Pt", "Te", "S", "Pt", "Te", "S", "Pt", "Te", "S", "Pt", "Te"], "cell": [[11.269443, 0.0, 0.0], [3.834212, 13.175227, 0.0], [0.0, 0.0, 22.008144]], "positions": [[13.478457, 10.426919, 9.247041], [2.446913, 8.236335, 9.232015], [3.145857, 7.803012, 7.135828], [5.289582, 8.264109, 7.142667], [7.881805, 10.409615, 9.21806], [8.169052, 8.223535, 9.145144], [8.782698, 7.821959, 7.010539], [10.934617, 8.268346, 7.042301], [11.558203, 7.795529, 9.154661], [11.802637, 5.617126, 9.157344], [12.532108, 5.157115, 7.079637], [3.405271, 5.630244, 7.095759], [6.018276, 7.751741, 9.208502], [6.283489, 5.573834, 9.08939], [6.881355, 5.169706, 6.951522], [9.032338, 5.63793, 6.94806], [9.647524, 5.18966, 9.066996], [9.912278, 3.017717, 9.147669], [10.646232, 2.509944, 7.084039], [1.519403, 2.980488, 7.092657], [4.126923, 5.140054, 9.168407], [4.375499, 2.964648, 9.107461], [4.987039, 2.514273, 6.98659], [7.137651, 2.983138, 6.950944], [7.762922, 2.567415, 9.07733], [8.04647, 0.391096, 9.184836], [12.593944, 13.057965, 7.11326], [10.904803, 0.335213, 7.138264], [2.215132, 2.543274, 9.186942], [2.456055, 0.359128, 9.210897], [6.927291, 13.056464, 7.102009], [5.241971, 0.334066, 7.043759], [9.734461, 13.086764, 9.158458], [10.028405, 10.901052, 9.190972], [10.69281, 10.446057, 7.086988], [12.842671, 10.883638, 7.132676], [4.130078, 13.084256, 9.25004], [4.368375, 10.890008, 9.273537], [5.033197, 10.434064, 7.168652], [7.179209, 10.88362, 7.132297], [7.922587, 8.819335, 12.335028], [6.049399, 9.91738, 13.539057], [6.04048, 7.720749, 14.956525], [11.704554, 8.826487, 12.338477], [9.816117, 9.914355, 13.534722], [9.793293, 7.722503, 14.95909], [4.171476, 8.826058, 12.335013], [13.576306, 9.920182, 13.5473], [13.554745, 7.730817, 14.972476], [6.020619, 5.527693, 12.31582], [4.152584, 6.627446, 13.521425], [4.143779, 4.435862, 14.939151], [9.806182, 5.525569, 12.319956], [7.915679, 6.624052, 13.514708], [7.893606, 4.433718, 14.935835], [2.276987, 5.529227, 12.319005], [11.680547, 6.626287, 13.52759], [11.654253, 4.439561, 14.950154], [4.121925, 2.212143, 12.319863], [2.258585, 3.326954, 13.517413], [2.247068, 1.148919, 14.957899], [7.900074, 2.209929, 12.320154], [6.013245, 3.326037, 13.503811], [5.997482, 1.146581, 14.944657], [11.65363, 2.213913, 12.323828], [9.780811, 3.32517, 13.515826], [9.754645, 1.147997, 14.955948], [6.06425, 12.095337, 12.338037], [0.365955, 0.031776, 13.53914], [4.184417, 11.02782, 14.983507], [9.826654, 12.094333, 12.337859], [4.11317, 0.029153, 13.527398], [7.937466, 11.019096, 14.966628], [13.596278, 12.101266, 12.341172], [7.880446, 0.028705, 13.530114], [11.690554, 11.022311, 14.971997]]}}, "notes_on_the_results": {"warnings": ["Whatever its alignment is said to be, the junction has next to no gap, by HSE06's or r²SCAN's edges or at the k-points of the strained stack. Electrons can then cross between the sheets, which the stack's coarse k-mesh counts badly, so the dipole, the barriers and the type of alignment are unreliable."]}, "run_times": ["relaxation in r²SCAN+rVV10, in our DFT code (76 atoms): 67 s on 16 vCPUs (AMD EPYC).", "single point in r²SCAN+rVV10, in our DFT code (76 atoms): 49 s on 16 vCPUs (Intel Xeon).", "single point in r²SCAN+rVV10, in our DFT code, 2 runs (36 to 40 atoms): 23 to 53 s each on 8 vCPUs (AMD EPYC)."]}